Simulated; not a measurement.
{"title": "A matched pair for the selective deposition of Ru: Ru(tmm)(CO)₃, with no inhibitor, on Ru(0001) and on fluorinated SiO₂", "precursor": "Ru(tmm)(CO)₃ [tricarbonyl(trimethylenemethane)ruthenium]", "co-reactant": "H₂ [hydrogen]", "series": ["Selective deposition: each precursor, with no inhibitor, on two surfaces. The first is bare Ru(0001), and the second is amorphous SiO₂ with 4.1 F per nm²", "Selective deposition: Ru(tmm)(CO)₃ [tricarbonyl(trimethylenemethane)ruthenium], with no inhibitor, on two surfaces. The first is bare Ru(0001), and the second is each member in turn"], "method": "Plane-wave PAW DFT, on periodic slabs. Learned potentials quenched any glass and proposed the poses and paths, and r²SCAN+rVV10 refined the lowest, so it gives the structures, bond lengths and charges. The other functionals' energies are single points on those structures, with hybrids only where the slab has a gap. A lower pose or path may exist, and only a few sorts of first reaction were searched.", "known_errors": "Such calculations failed our test of whether they predict a measured selectivity. A kinetic rule, which we fixed beforehand, turned their energies into a call of growth on one surface, on the other, or with no selectivity. It was right for 22 of 50 published cases (44%), where always saying “no selectivity” is right for 25. Of the 25 selective cases it got 6 and had 3 backwards, and it called 9 of the other 25 selective. Where all the functionals agreed it was right for 19 of 38. On 24 further cases it got 11, as does that same guess. This tests the slabs, the energies and that rule together, and says nothing of any one energy's accuracy. The simpler comparisons of rates that are given here weren't tested themselves, and neither they nor the methods' agreement should be read as a forecast of whether or where a film grows. Each surface is one small, ideal patch, which is taken to stay as it is. A rate is that of the most reactive site that was found, however scarce, so a face with few such sites can seem as reactive as one with many. Steps, grain boundaries, dirt, later reactions, the precursor's decomposition in the gas and the growth of nuclei are left out, so a ratio of first steps' rates isn't a film's selectivity. This method's transition states missed our check against measurements: r²SCAN+rVV10 put 18 of 19, mostly of small molecules on silicon and metals, lower against the gas than experiments do, and was off by 0.38 eV on average (76% of their mean size, or 3.7 decades in a rate at 250 °C), and rev-vdW-DF2 by 0.30 eV (59%). A second check judged r²SCAN+rVV10's mean errors by pass marks that we fixed beforehand. Its measurements are mostly of small molecules, and its desorptions mostly of weakly bound ones, near 200 K. The 55 free-energy barriers to desorption from metals were 22% off, mostly too high, which passes, but is no better than guessing one value for all (rev-vdW-DF2 was 30% off, mostly too low, and misses). Without Au and Ag r²SCAN+rVV10's error is 32%, which would miss. The 31 on bare oxides and graphite were 18% off, which passes (rev-vdW-DF2 was 29% off, and misses). The 20 prefactors of desorption were 1.5 decades off, mostly too high, which only just passes, but is no better than guessing one value for all. The 16 free-energy barriers to a first reaction on metals were 26% off, mostly too low, which misses (rev-vdW-DF2 was 26% off, mostly too low, and misses). The 14 free-energy barriers to a layer's decomposition on metals were 51% off, mostly too high, which misses, and is no better than guessing one value for all (rev-vdW-DF2 was 50% off, and misses). The worst was four times too high, in a perfect layer that left its fragments no free site, and 3 more layers gave no value. The 10 chances that a precursor reacts at a collision were 4.2 decades off, too high in 8, which misses, and is no better than guessing one value for all (rev-vdW-DF2 was 4.0 decades off, too high in 8, and misses). About half of those references are our estimates from the dose that saturates a face, whereas the calculation is for its best site. The 12 chances that H₂ or CH₄ reacts at a collision with a metal were 1.6 decades off, too high in 12, which passes (rev-vdW-DF2 was 1.0 decades off, too high in 10, and passes). The 43 full layers' densities were 27% off, which misses. On metals the outcome was right for 42 of 43 molecules that react on heating, and 18 of 27 that leave whole, which misses. Another 5 of its slowest cases hadn't ended. No rate was checked for a precursor of Mo, Ru or Hf, on a native oxide, or for any precursor on a layer. The fluorinated SiO₂ slab isn't in its lowest form. The values here count from the slab as it was prepared, unless they say otherwise.", "definitions": "Energies are electronic ones, in eV, with no zero-point term. A binding energy, a top and a reaction energy count from the surface and the molecule apart, and are negative where they lie lower. A reaction's top is its highest saddle, or what stands in for one, and its products may lie higher still. Its barrier is that top above the whole molecule's bound state, as it's given. No barrier was searched between that state and the gas or a path's start, so the desorption barrier is taken as the binding's size. A reaction's values are those of the site where its path was followed, and its product may lie lower at another. A table of the fastest reaction's rates takes each method's own fastest at each temperature. A star marks what is bound to the surface, and ·H a molecule or ligand that has taken up a hydrogen.", "rates": {"about": "Rates are by transition-state theory, from each named method's energies on r²SCAN+rVV10's structures, with a value for each temperature. The spread is the range of the methods' logarithms. rev-vdW-DF2 and optB88-vdW are close kin, so their agreement shows little. Gases are ideal, with their translation, rigid rotation, symmetry number and spin. Calculated vibrations are r²SCAN+rVV10's harmonic ones, of the whole molecule and of the surface's light atoms that it engages. A small imaginary one counts as real, and any under 50 cm⁻¹ is raised to that. Estimated vibrations come from a rule of ours, which turns a gas's rigid motions into soft vibrations and is fitted to calculated ones, so their prefactors are only typical ones. On 919 calculated states, most of them outside that fit, it misses the free energy's thermal part by 12% on average (about 13-fold in a rate at 280 °C), and by far more with bulky ligands, so it's shifted to match a like calculated state where there is one. Every site is taken to cover 0.2 nm², to match the calculated one, to ignore its neighbours and to trap each molecule that strikes it while it's empty. Desorption follows from that by detailed balance. “At once” marks a constant over kT/h, about 10¹³ s⁻¹, where this theory fails and no spread is given. A reaction's rate is how fast an unreacted site is converted for good, if that were its only reaction. A product can fall back until its by-product leaves, or until a further step uses it up, which is assumed to take a second. Only the time that a site spends unreacted is counted, so a rate can exceed that step's. An H atom that splits off an arriving molecule on a metal is assumed not to return. The rate includes the wait for a molecule, so it can't exceed the collisions, and methods that all reach that limit may still differ on the barrier. Tunnelling, other conformers and a weakly bound molecule's free gliding are left out, so the spread isn't the whole error. These are single steps on an ideal face, and not rates of growth.", "celsius": [150, 250, 350], "pressures_Pa": {"precursor": 10, "co-reactant": 100}}, "surfaces": {"Ru(0001)": {"is": "bare Ru(0001)", "work_function_eV": {"r²SCAN+rVV10": 5.15}}, "fluorinated SiO₂": {"is": "amorphous SiO₂ with 4.1 F per nm²", "note": "This is one patch of 1.5 nm² of one glass, whose sites differ from each other and from other patches'. It has strained small rings, and hollows about 5 Å deep. Its highest filled level lies at its back.", "slab's_band_edges_from_the_vacuum_eV": {"r²SCAN+rVV10": {"highest_filled": -8.84, "lowest_empty": -2.34}, "HSE06-D3(BJ)": {"highest_filled": -9.82, "lowest_empty": -2.16}}}}, "precursor_on_the_clean_surfaces": {"Ru(0001)": {"cell": "1.01 nm², 64 atoms before the gas, 3×3 k-points and 540 eV", "doubts": ["Some of these results are doubtful; see the notes after them."], "whole_molecule": {"held_by": "10 bonds between its C and the face's Ru, 3 bonds between its Ru and the face's Ru and 1 bond between its O and the face's Ru", "shortest_distances_Å": {"its C to the face's Ru": 2.0, "its Ru to the face's Ru": 2.66, "its O to the face's Ru": 2.19}, "its_most_stretched_bond": "Ru–C, by 61%", "bader_charge_of_the_bound_molecule_e": -1.39, "binding_energy_eV": {"r²SCAN+rVV10": -4.17, "rev-vdW-DF2": -3.54, "optB88-vdW": -3.2, "spread": "0.97 eV (23%)"}, "vibrations": "calculated", "desorption": {"log10_prefactor_per_second_at_250_C": 18.9, "log10_rate_constant_per_second": {"r²SCAN+rVV10": [-32.3, -22.5, -15.8], "rev-vdW-DF2": [-24.7, -16.3, -10.7], "optB88-vdW": [-20.7, -13.1, -8.0], "spread": [11.6, 9.4, 7.8]}}}, "fastest_reaction_by_r²SCAN+rVV10_at_250_C": {"equation": "Ru(tmm)(CO)₃ → C₇H₅O₃Ru* + H*, by C–H scission", "doubts": ["Its top is the highest structure on the lowest way through all that DFT's search calculated, and may be no true saddle.", "Some of these results are doubtful; see the notes after them."], "sort": "scission of one of its C–H bonds", "lengths_at_its_top_Å": {"C–H, parting": 1.57}, "bader_charge_of_the_gas's_atoms_at_its_end_e": -1.74, "barrier_eV": {"r²SCAN+rVV10": 0.26, "rev-vdW-DF2": 0.26, "optB88-vdW": 0.31, "spread": "0.05 eV (19%)"}, "top_eV": {"r²SCAN+rVV10": -3.91, "rev-vdW-DF2": -3.27, "optB88-vdW": -2.89, "spread": "1.02 eV (26%)"}, "reaction_energy_eV": {"r²SCAN+rVV10": -4.55, "rev-vdW-DF2": -3.88, "optB88-vdW": -3.49, "spread": "1.06 eV (23%)"}, "vibrations": "calculated", "log10_prefactor_per_second_at_250_C": 13.1, "notes_on_the_results": {"doubts": ["An approximate top stands in for its transition state, so its rate is rough."]}}, "log10_rate_of_the_fastest_reaction_per_site_per_second": {"r²SCAN+rVV10": [4.2, 4.2, 4.1], "rev-vdW-DF2": [4.2, 4.2, 4.1], "optB88-vdW": [4.2, 4.2, 4.1], "spread": [0.0, 0.0, 0.0]}, "other_reactions": [{"equation": "Ru(tmm)(CO)₃ → Ru(tmm)(CO)₂* + CO*", "doubts": ["Some of these results are doubtful; see the notes after them."], "r²SCAN+rVV10": {"top_eV": -3.94, "reaction_energy_eV": -4.26}, "notes_on_the_results": {"doubts": ["At 250 °C its product mostly falls back.", "Its top has no imaginary vibration among the atoms that were moved, so it's very flat, or needs more of the face to move.", "Its reaction energy is that of a lower form of the product, to which no way was calculated."]}}], "notes_on_the_results": {"doubts": ["The bound molecule has a bond far longer than in the gas (Ru–C, by 61%), so it's only loosely called whole. Its binding, and the barriers that count from it, are those of a molecule that has already opened or partly come apart."]}}, "fluorinated SiO₂": {"cell": "1.45 nm², 95 atoms before the gas, 1×1 k-points and 570 eV", "whole_molecule": {"held_by": "no bond or hydrogen bond, going by distances", "shortest_distances_Å": {"its H to the face's F": 2.26}, "bader_charge_of_the_bound_molecule_e": 0.02, "binding_energy_eV": {"r²SCAN+rVV10": -0.7, "rev-vdW-DF2": -0.58, "optB88-vdW": -0.91, "HSE06-D3(BJ)": -0.78, "ωB97M-V": -0.74, "spread": "0.33 eV (47%)"}, "vibrations": "calculated", "desorption": {"log10_prefactor_per_second_at_250_C": 17.3, "log10_rate_constant_per_second": {"r²SCAN+rVV10": [10.3, 11.6, 12.5], "rev-vdW-DF2": [11.7, 12.8, "at once"], "optB88-vdW": [7.8, 9.6, 10.8], "HSE06-D3(BJ)": [9.4, 10.9, 11.9], "ωB97M-V": [9.8, 11.3, 12.2], "spread": [3.9, 3.2, null]}}}, "fastest_reaction_by_r²SCAN+rVV10_at_250_C": {"equation": "Ru(tmm)(CO)₃ → Ru(tmm)(CO)₂* + CO", "doubts": ["Some of these results are doubtful; see the notes after them."], "sort": "loss of its CO to the gas", "lengths_at_its_top_Å": {"Ru–C, parting": 2.81, "Ru–O, forming": 2.72}, "barrier_eV": {"r²SCAN+rVV10": 2.12, "rev-vdW-DF2": 2.07, "optB88-vdW": 2.14, "HSE06-D3(BJ)": 2.16, "ωB97M-V": 1.97, "spread": "0.19 eV (9%)"}, "top_eV": {"r²SCAN+rVV10": 1.41, "rev-vdW-DF2": 1.49, "optB88-vdW": 1.23, "HSE06-D3(BJ)": 1.38, "ωB97M-V": 1.23, "spread": "0.26 eV (18%)"}, "reaction_energy_with_the_by_product_in_the_gas_eV": {"r²SCAN+rVV10": 1.31, "rev-vdW-DF2": 1.41, "optB88-vdW": 1.18, "HSE06-D3(BJ)": 1.24, "ωB97M-V": 1.01, "spread": "0.40 eV (31%)"}, "desorption_barrier_of_the_by_product_eV": {"r²SCAN+rVV10": 0.16, "rev-vdW-DF2": 0.14, "optB88-vdW": 0.2, "HSE06-D3(BJ)": 0.17, "ωB97M-V": 0.16, "spread": "0.06 eV (38%)"}, "vibrations": "calculated", "log10_prefactor_per_second_at_250_C": 13.8, "notes_on_the_results": {"doubts": ["Another proposed path, which might be lower, came to nothing in DFT."]}}, "log10_rate_of_the_fastest_reaction_per_site_per_second": {"r²SCAN+rVV10": [-17.2, -13.9, -11.6], "rev-vdW-DF2": [-18.1, -14.6, -12.2], "optB88-vdW": [-15.0, -12.1, -10.0], "HSE06-D3(BJ)": [-16.8, -13.5, -11.3], "ωB97M-V": [-15.1, -12.1, -10.1], "spread": [3.1, 2.5, 2.2]}}}, "co_reactant_on_the_clean_surface": {"Ru(0001)": {"cell": "1.01 nm², 64 atoms before the gas, 3×3 k-points and 510 eV", "doubts": ["Some of these results are doubtful; see the notes after them."], "whole_molecule": {"held_by": "2 bonds between its H and the face's Ru", "shortest_distances_Å": {"its H to the face's Ru": 1.7}, "its_most_stretched_bond": "H–H, by 28%", "bader_charge_of_the_bound_molecule_e": -0.07, "binding_energy_eV": {"r²SCAN+rVV10": -0.68, "rev-vdW-DF2": -0.51, "optB88-vdW": -0.43, "spread": "0.25 eV (37%)"}, "vibrations": "calculated", "desorption": {"log10_prefactor_per_second_at_250_C": 14.7, "log10_rate_constant_per_second": {"r²SCAN+rVV10": [7.1, 8.5, 9.5], "rev-vdW-DF2": [9.1, 10.2, 10.9], "optB88-vdW": [10.1, 11.0, 11.6], "spread": [3.0, 2.5, 2.1]}}}, "fastest_reaction_by_r²SCAN+rVV10_at_250_C": {"equation": "H₂ → H* + H*", "doubts": ["Some of these results are doubtful; see the notes after them."], "sort": "scission of its H–H bond", "lengths_at_its_top_Å": {"H–H, parting": 1.17}, "bader_charge_of_the_gas's_atoms_at_its_end_e": -0.56, "barrier_eV": {"r²SCAN+rVV10": 0.02, "rev-vdW-DF2": 0.03, "optB88-vdW": 0.04, "spread": "0.02 eV"}, "top_eV": {"r²SCAN+rVV10": -0.66, "rev-vdW-DF2": -0.48, "optB88-vdW": -0.38, "spread": "0.28 eV (42%)"}, "reaction_energy_eV": {"r²SCAN+rVV10": -1.38, "rev-vdW-DF2": -1.17, "optB88-vdW": -1.04, "spread": "0.34 eV (25%)"}, "vibrations": "calculated", "notes_on_the_results": {"doubts": ["By r²SCAN+rVV10 at 250 °C its H could return within a second, so its rate holds only if that H is carried off."]}}, "log10_rate_of_the_fastest_reaction_per_site_per_second": {"r²SCAN+rVV10": [6.3, 6.2, 6.2], "rev-vdW-DF2": [6.3, 6.2, 6.2], "optB88-vdW": [6.3, 6.2, 6.2], "spread": [0.0, 0.0, 0.0]}, "notes_on_the_results": {"doubts": ["The bound molecule has a bond far longer than in the gas (H–H, by 28%), so it's only loosely called whole."]}}}, "comparison": {"about": "These are calculated steps on ideal slabs, and no forecast of whether or where a film grows, even where the methods agree. A rule that we built on such steps called 22 of 50 published cases of selective deposition rightly (44%), where always saying “no selectivity” gets 25. What follows comes from the same states as the rates above. The precursor's uptake is how often an empty site gains it for at least a second. Where the bound molecule stays that long, every collision is assumed to count, less any that a calculated saddle before that state turns back. Otherwise it's the collisions times the chance of its likeliest reaction that leaves its central atom there. It has a range where a product can fall back or carry that atom off, or where the whole molecule, if it ignored its neighbours, would fill most sites but leaves within a second, as the further step that uses that state up takes a second or no time. Where r²SCAN+rVV10 has a by-product leave within that second, its calculated exit is the further step, and gives no range.", "log10_of_the_precursor's_uptake_on_Ru(0001)_over_that_on_fluorinated SiO₂": {"r²SCAN+rVV10": [21.4, 18.0, 15.7], "rev-vdW-DF2": [22.4, 18.8, 16.3], "optB88-vdW": [19.2, 16.2, 14.2], "spread": [3.2, 2.6, 2.1]}, "at_250_C": "By r²SCAN+rVV10, on Ru(0001) the precursor binds by 4.2 eV and stays, and is assumed to be taken up at every collision, which is an upper limit, as any barrier on its way in is left out. On Ru(0001) its bound state already has a bond far longer than in the gas, and so is partly reacted. On fluorinated SiO₂ the precursor is taken up by reacting (Ru(tmm)(CO)₃ → Ru(tmm)(CO)₂* + CO), at under 10^-10 s⁻¹. On fluorinated SiO₂ that reaction may have an easier way than the one that is given, so the rate may be too low. Its calculated uptake is at least tenfold faster on Ru(0001) by all 3 methods."}}